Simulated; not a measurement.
{"formula": "KTaP2O6(P2O7)", "space_group": "P2_12_12_1", "property": "vacancy", "of": {"defect": "K vacancy", "charge": 0}, "method": {"name": "r²SCAN supercell, relaxed in a fixed cell", "program": "dft", "known_error": "In 25 pure metals the vacancy's energy was 0.3 eV from the measured one on average and up to 1.1 eV off, and five vacancies other than O's in compounds with a gap were 0.2 to 1.1 eV too low; no alloy or metallic compound was checked, and of magnetic compounds only two oxides, whose O vacancies were 0.3 and 0.9 eV too high."}, "notes": ["It is in a supercell of 152 atoms that repeats every 11.0 Å.", "In the compound the chemical potential of K is at most its element's, and wherever it is lower, the vacancy costs less by as much.", "Only the neutral defect was calculated, though in a crystal with a gap a charged one may cost less.", "The values leave out spin–orbit coupling.", "The remaining notes are on the crystal's structure and ground state.", "In a wide-gap oxide of Ti, V, Nb, Ta, Mo or W, the gap in r²SCAN is typically 0 to 15% below the measured edge of absorption, by our tests.", "With spin–orbit coupling a gap in r²SCAN is usually too narrow, so it needn't be nearer the real one than the gap without."], "caution": "Some of these results are doubtful; see the notes after them.", "values": {"formation_energy_with_its_atom_put_in_its_element_eV": 7.37, "the_same_with_no_atom_moved_eV": 7.5, "element_as": "bcc K (space group Im-3m)", "change_of_net_moment_muB": 1.0}, "structure": {"cell": {"a": 7.072, "b": 8.453, "c": 17.972}, "sites": [["K", "4a", 0.2402, 0.2006, 0.024], ["Ta", "4a", 0.2273, 0.7812, 0.7906], ["P", "4a", 0.0587, 0.7868, 0.073], ["P", "4a", 0.0803, 0.3921, 0.5729], ["P", "4a", 0.0992, 0.8418, 0.3207], ["P", "4a", 0.0984, 0.4005, 0.8344], ["O", "4a", 0.0083, 0.2688, 0.5119], ["O", "4a", 0.0052, 0.8328, 0.8542], ["O", "4a", 0.042, 0.557, 0.5543], ["O", "4a", 0.0523, 0.8414, 0.4], ["O", "4a", 0.0683, 0.3005, 0.2317], ["O", "4a", 0.0833, 0.8321, 0.7022], ["O", "4a", 0.0989, 0.399, 0.9158], ["O", "4a", 0.1168, 0.2394, 0.3828], ["O", "4a", 0.1346, 0.563, 0.7976], ["O", "4a", 0.15, 0.9361, 0.0919], ["O", "4a", 0.185, 0.9974, 0.2905], ["O", "4a", 0.1978, 0.6384, 0.0787], ["O", "4a", 0.2436, 0.7075, 0.2961]], "relaxed_in": "r²SCAN", "starting_structure": "a calculated one from the Materials Project"}, "ground_state": {"method": "r²SCAN", "program": "dft", "energy_above_hull_meV_per_atom": 0, "magnetic_order": "none"}, "notes_on_the_results": {"notes": ["Relaxing moves the nearest atoms: 7 O by between 0.08 Å inwards and 0.15 Å outwards.", "The crystal's gap in r²SCAN is 4.32 eV, and the vacancy leaves 1.0 empty states about 0.1 eV above the valence band. Its filled levels lie up to about 0.1 eV above the valence band.", "Many real oxides, nitrides and halides trap a hole on one or two anions beside a cation's vacancy, and a functional without exact exchange tends to spread it. So such a vacancy's empty levels may lie much deeper in the gap, and nothing here shows that it is a shallow acceptor.", "A learned potential (PET-OMat) gave DFT its first guess. It also pushed the atoms around this vacancy to look for other minima, and the lowest that it reached in that way led DFT to the same energy as another starting structure.", "The remaining notes are on the crystal's structure and ground state.", "The ground state's band edges weren't searched for again with spin–orbit coupling, so its gap with that may be too wide."]}, "run_times": {"this_property": ["Choice of a supercell: 2 s on 16 vCPUs (AMD EPYC).", "The learned potential PET-OMat, relaxations of a supercell with a vacancy (151 atoms, 1 defect position): 12 min on 16 vCPUs (AMD EPYC).", "r²SCAN relaxation in a fixed cell, 5 runs (4 k-points): from 59 s (152 atoms, 7 steps) to 5.5 min (151 atoms, spin-polarised, 12 steps) on 16 vCPUs, summing to 14 min.", "r²SCAN single point, 7 runs: from 25 s (76 atoms, 16 k-points) to 3.5 min (151 atoms, 8 k-points, spin-polarised) on 16 vCPUs, summing to 11 min.", "Together these used 9.8 vCPU-hours.", "Its runs, timed or not, include those on the perfect crystal, but not any shared ones behind its element's energy."]}}